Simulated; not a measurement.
{"formula": "CdIn4As4Se", "space_group": "R3m", "property": "surface energy and band edges", "of": {"face": "(0 1 -1 2)", "terminations": ["half a plane of In, with As at 0.37 Å, In at 0.74 Å, As at 1.11 Å, In at 1.48 Å and As at 1.85 Å beneath it as cut", "half a plane of In, with Se at 0.38 Å, In at 0.74 Å, As at 1.10 Å and Cd at 1.46 Å beneath it as cut"]}, "method": {"name": "r²SCAN+rVV10 on a slab", "program": "dft"}, "notes": ["The cut leaves half of one plane on each side, and a face that ends in a whole plane can have very different values.", "The cut breaks 7.8 In–As (2.62 to 2.65 Å) and 1.3 Cd–Se (2.68 Å) bonds per nm², for the two new faces together.", "The slab's two sides differ, so its energy and stress are their means, and any pair of numbers is in the order of the terminations.", "The slab is bare and stoichiometric. A learned potential (PET-OMat) chose its cut."], "caution": "Some of these results are doubtful; see the notes after them.", "values": {"mean_surface_energy_J_per_m2": null, "ionisation_energy_eV": null, "electron_affinity_eV": null}, "structure": {"cell": {"a": 4.299, "c": 52.852}, "sites": [["Cd", "3a", 0, 0, 0], ["In", "3a", 0, 0, 0.1983], ["In", "3a", 0, 0, 0.3986], ["In", "3a", 0, 0, 0.5978], ["In", "3a", 0, 0, 0.7984], ["As", "3a", 0, 0, 0.049], ["As", "3a", 0, 0, 0.2484], ["As", "3a", 0, 0, 0.4488], ["As", "3a", 0, 0, 0.8486], ["Se", "3a", 0, 0, 0.6474]], "relaxed_in": "r²SCAN+rVV10", "starting_structure": "a calculated one, made by putting other elements into a structure from the Materials Project or the Crystallography Open Database and relaxing it with the learned potential PET-OMat", "slab": {"atoms": 100, "thickness_A": 18.4, "surface_cell": {"a": 8.6, "b": 17.79, "gamma": 90.0}}}, "ground_state": {"method": "r²SCAN+rVV10", "program": "dft", "energy_above_hull_meV_per_atom": 8, "magnetic_order": "none"}, "notes_on_the_results": {"notes": ["As cut, the slab seems to have an electric field inside, from a polar cut or from charge that passes between its sides, and it wasn't relaxed. Another termination of this face needn't have one. Such a field tilts a slab's levels, and makes its energy depend on its thickness. So its figures are unreliable, and none is given as a value.", "The remaining notes are on the crystal's structure and ground state.", "In r²SCAN+rVV10, a gap as narrow as this crystal's is often half the real one, or less."], "on_the_method": {"known_error": "None applies, since it gives no value."}}, "run_times": {"this_property": ["The learned potential PET-OMat, first guess at the structure, which DFT may not use (10 atoms): 8 s on 4 vCPUs (AMD EPYC).", "The learned potential PET-OMat, screening and relaxations of candidate slabs, 4 runs (at most 128 atoms): from 54 s (1 face) to 5.0 min (14 faces) on 16 vCPUs, summing to 8.4 min.", "r²SCAN+rVV10 relaxation in a fixed cell, 4 runs (6 k-points, cell with vacuum): from 74 s (50 atoms, 4 steps) to 2.7 min (80 atoms, 6 steps) on 16 vCPUs (AMD EPYC), summing to 7.9 min.", "r²SCAN+rVV10 single point, 3 runs: from 24 s (10 atoms, 128 k-points) to 2.1 min (50 atoms, 8 k-points, cell with vacuum) on 4 vCPUs, summing to 3.3 min.", "r²SCAN+rVV10 single point, 20 runs: from 18 s (10 atoms, 112 k-points) to 15 min (100 atoms, 28 k-points, cell with vacuum) on 16 vCPUs, summing to 70 min.", "r²SCAN+rVV10 single point with band energies, 2 runs (80 atoms, cell with vacuum): 4.5 min (7 k-points, bands at 15 k-points) and 6.0 min (8 k-points, bands at 17 k-points) on 16 vCPUs (AMD EPYC).", "r²SCAN+rVV10 single point with band energies, 2 runs (10 atoms, bands at 1 k-point): 11 s (100 k-points) and 14 s (64 k-points) on 4 vCPUs (AMD EPYC).", "HSE06 single point (10 atoms, 64 k-points): 30 s on 16 vCPUs (AMD EPYC).", "HSE06 single point with band energies (10 atoms, 64 k-points, bands at 3 k-points): 44 s on 16 vCPUs (AMD EPYC).", "HSE06 single point (50 atoms, 3 k-points, cell with vacuum): 37 min on 16 vCPUs (AMD EPYC).", "HSE06 single point (50 atoms, 4 k-points, cell with vacuum): 49 min on 32 vCPUs (AMD EPYC).", "Together these used 62 vCPU-hours.", "These runs were for 6 cuts of its faces together."]}}